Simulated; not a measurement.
{"property": "core-level binding energies and their shifts (XPS)", "surface": "bare Cu(111)", "species": "SiH3(NSi2H6) (trisilylamine), adsorbed whole. 2 of its Si are each bonded to 3 Cu of the surface; 4 of its H are each bonded to 1 Cu of the surface; its N is bonded to 1 Cu of the surface.", "structure_from": "r²SCAN+rVV10 in our DFT code relaxed it, after a search with a learned potential. It's the lowest structure found in which the adsorbate stays whole, and its reactions, which may lead lower, weren't searched for. In that functional it lies at -1.32 eV from the clean slab and the free adsorbate.", "series": ["Core levels after adsorption of the monoaminosilanes on bare Cu(111), changing the amino group", "Core levels after adsorption of SiH3(NSi2H6) on the close-packed faces of bare metals, changing the metal", "Core levels after adsorption of SiH3(NSi2H6) on the metals, nitrides and oxides that meet in selective deposition, changing the surface"], "slab": "The slab was cut from the bulk crystal, with 4 atomic layers. The lowest 2 are held at the bulk's places. Here its cell has 64 Cu, 3 Si, 9 H and N in all, on 0.88 nm², which makes 1.14 of the added species per nm².", "definition": "A binding energy is the energy that takes one electron out of that atom's core shell, with the other electrons relaxed and the nuclei held, as in the main line of an X-ray photoelectron spectrum (XPS). It counts from the Fermi level. For a shift from a gas, the clean face's work function is added. A shift is this line less the other, so that a positive one is a higher binding energy. Its initial-state part is the change in the depth of the shell's Kohn–Sham level without a hole, and its final-state part is the rest, which is negative where the hole is better screened. Satellites, multiplets and vibrations are left out.", "method": "Plane-wave PAW DFT in VASP 6.6.1, in r²SCAN, RPBE and PBEsol, all on that one structure, with a cutoff of 450 eV, real-space projectors, Gaussian smearing of 0.15 eV, a shifted 4×4 mesh, and the Coulomb kernel cut off across the vacuum. The PAW files are Cu, Si_GW, H and N_GW. Each energy is the difference of two self-consistent total energies, with and without the hole (ΔSCF). The hole is spherical and has no spin, and the rest of the core is frozen. The runs have no spin. The electron goes to the Fermi level. Our own classical correction, for a charge and its mirror image with the calculated dipole, takes out the repulsion of the hole's periodic images. Charges are Bader's, from critic2, and count the hole's own. They're only a rough guide to a shift, since a hole makes its atom's basin swell, and the border between two atoms of one element moves easily. So a species' gain of Bader electrons overstates what the hole draws from the slab, most of all where its atom is bonded to the surface. A bond here is a distance within about 0.4 Å of the sum of two covalent radii.", "scale": "The calculation gives only differences, so each functional is made to match one measured line of each element, which no shift depends on: Si 2p3/2 at 107.1 eV in SiH4 gas (our estimate from the 107.3 eV that Ozaki et al., 2016 give for Si 2p, which we take for the doublet's centre); N 1s at 405.52 eV in NH3 gas (as given by Jana and Herbert, 2023); Cu 2p3/2 at 932.7 eV from the Fermi level in copper (as given by the X-Ray Data Booklet).", "known_errors": "Our lab check was on faces of metals, clean and with atoms or small molecules. r²SCAN missed 19 measured shifts of the substrate's own top atoms by 0.07 eV on average, or 20% of their mean size (RPBE by 0.06 eV and PBEsol by 0.06 eV), and by 0.1 at most, and had the right sign in 15 of the 15 of 0.2 eV or more. It missed 34 binding energies by 0.20 eV on average, or 0.05% (RPBE by 0.26 eV and PBEsol by 0.27 eV), and by 0.7 at most. In a change of those from one species or surface to another it missed by 0.29 eV, or 23% of the changes' mean size. That met our own marks. It had no case like this one, with such a species on this sort of substrate, so these values' errors may be larger. On the molecules by which we chose the PAW files, r²SCAN's shifts differed on average from those of all-electron PySCF, whose whole core relaxes, by 0.18 eV for Si (7%; 6 molecules; 0.11 eV in the final-state part alone), 0.04 eV for N (1%; 8 molecules; 0.02 eV in the final-state part alone) and 0.09 eV for Cu (16%; 3 molecules; 0.10 eV in the final-state part alone). In tests on Al, Cu or Ru, a line moved by 0.02 eV on average and 0.07 at most with the holes twice as far apart, at the same coverage (6 holes, in PBEsol); by 0.01 eV on average and 0.02 at most with a finer k-mesh (6 holes, in PBEsol); by 0.04 eV on average and 0.14 at most with a cutoff of 600 eV and exact projectors (6 holes, in r²SCAN). At the top of a tall species the holes' distance moved one by 0.11 eV. No thicker slab of a metal was tested. No shift of a surface species from a free molecule was checked against measurements, and such a one also has the error of the face's vacuum level. The lines are for this coverage, and include the field of the species in the other cells. In three PBEsol tests outside metals, a quarter of the coverage moved a line by 0.14 to 0.37 eV, or 14 to 27% of the species' change to the vacuum level. A line also depends on its structure: bonds 0.02 Å shorter moved one molecule's Hf 4f by 0.22 eV.", "substrate": {"about": "Its own lines are of a hole in a supercell of 64 atoms of the bulk crystal, at the slab's calculated lattice. The scales' crystals have lattices of their own, so even a pure metal's line can differ a little from the one that sets its scale.", "binding_energy_eV": {"Cu 2p3/2": {"r²SCAN": 932.8, "RPBE": 932.81, "PBEsol": 932.81}}, "clean_face's_work_function_eV": {"r²SCAN": 4.85, "RPBE": 4.61, "PBEsol": 4.92}, "work_function_with_the_species_in_r²SCAN_eV": 4.16}, "lines": [{"line": "Si 2p3/2", "atom": "Si1", "which_is": "Si in SiH3(NSi2H6), bonded to 3 H and N, and to 3 Cu of the surface", "atoms_like_it_with_itself": 2, "bond_lengths_ang": {"H": [1.49, 1.64, 1.65], "N": [1.77], "surface Cu": [2.36, 2.37, 2.73]}, "height_over_the_clean_face's_outermost_heavy_atom_ang": 2.0, "binding_energy_eV": {"r²SCAN": 100.83, "RPBE": 100.81, "PBEsol": 100.79}, "shifts": [{"from": "free SiH3(NSi2H6)'s Si bonded to 3 H and N", "eV": {"r²SCAN": -1.48, "RPBE": -1.66, "PBEsol": -1.39}, "initial-state_part_in_r²SCAN_eV": 1.63, "final-state_part_in_r²SCAN_eV": -3.11}], "in_r²SCAN": {"bader_charge_without_and_with_the_hole_e": [2.36, 1.31], "species'_gain_of_bader_electrons_with_the_hole": 1.01, "correction_for_the_hole's_images_already_included_eV": -0.01}}, {"line": "N 1s", "atom": "N2", "which_is": "N in SiH3(NSi2H6), bonded to 3 Si, and to Cu of the surface", "atoms_like_it_with_itself": 1, "bond_lengths_ang": {"Si": [1.76, 1.76, 1.77], "surface Cu": [2.34]}, "height_over_the_clean_face's_outermost_heavy_atom_ang": 2.3, "binding_energy_eV": {"r²SCAN": 397.83, "RPBE": 397.82, "PBEsol": 397.94}, "shifts": [{"from": "free SiH3(NSi2H6)'s N bonded to 3 Si", "eV": {"r²SCAN": -1.19, "RPBE": -1.37, "PBEsol": -1.14}, "initial-state_part_in_r²SCAN_eV": 1.45, "final-state_part_in_r²SCAN_eV": -2.64}], "in_r²SCAN": {"bader_charge_without_and_with_the_hole_e": [-2.26, -1.75], "species'_gain_of_bader_electrons_with_the_hole": 0.75, "correction_for_the_hole's_images_already_included_eV": -0.02}}, {"line": "Si 2p3/2", "atom": "Si3", "which_is": "Si in SiH3(NSi2H6), bonded to 3 H and N", "atoms_like_it_with_itself": 1, "bond_lengths_ang": {"H": [1.48, 1.49, 1.49], "N": [1.76]}, "height_over_the_clean_face's_outermost_heavy_atom_ang": 3.2, "binding_energy_eV": {"r²SCAN": 101.14, "RPBE": 101.09, "PBEsol": 100.99}, "shifts": [{"from": "free SiH3(NSi2H6)'s Si bonded to 3 H and N", "eV": {"r²SCAN": -1.17, "RPBE": -1.38, "PBEsol": -1.19}, "initial-state_part_in_r²SCAN_eV": 0.97, "final-state_part_in_r²SCAN_eV": -2.14}], "in_r²SCAN": {"bader_charge_without_and_with_the_hole_e": [2.71, 1.92], "species'_gain_of_bader_electrons_with_the_hole": 0.68, "correction_for_the_hole's_images_already_included_eV": -0.06}}, {"line": "Cu 2p3/2", "atom": "Cu4", "which_is": "surface Cu bonded to 9 Cu, and to N and 2 Si of the species", "atoms_like_it_with_itself": 1, "bond_lengths_ang": {"Cu": "2.47 to 2.62", "species N": [2.34], "species Si": [2.73, 2.73]}, "height_over_the_clean_face's_outermost_heavy_atom_ang": 0.0, "binding_energy_eV": {"r²SCAN": 932.82, "RPBE": 932.82, "PBEsol": 932.82}, "shifts": [{"from": "the substrate's own line", "eV": {"r²SCAN": 0.02, "RPBE": 0.01, "PBEsol": 0.01}, "initial-state_part_in_r²SCAN_eV": -0.1, "final-state_part_in_r²SCAN_eV": 0.12}], "in_r²SCAN": {"bader_charge_without_and_with_the_hole_e": [0.08, 0.58], "correction_for_the_hole's_images_already_included_eV": 0.0}}, {"line": "Cu 2p3/2", "atom": "Cu5", "which_is": "surface Cu bonded to H and 9 Cu, and to Si of the species", "atoms_like_it_with_itself": 4, "bond_lengths_ang": {"H": [1.63], "Cu": "2.49 to 2.56", "species Si": [2.4]}, "height_over_the_clean_face's_outermost_heavy_atom_ang": 0.1, "binding_energy_eV": {"r²SCAN": 933.31, "RPBE": 933.31, "PBEsol": 933.32}, "shifts": [{"from": "the substrate's own line", "eV": {"r²SCAN": 0.51, "RPBE": 0.5, "PBEsol": 0.51}, "initial-state_part_in_r²SCAN_eV": 0.68, "final-state_part_in_r²SCAN_eV": -0.17}], "in_r²SCAN": {"bader_charge_without_and_with_the_hole_e": [0.0, 0.51], "range_of_the_like_atoms'_initial-state_shifts_from_this_one_eV": [-0.05, 0.03], "correction_for_the_hole's_images_already_included_eV": 0.0}}], "agreement_of_the_functionals": {"shifts_whose_sign_they_agree_on": 4, "shifts_whose_sign_they_disagree_on": 0, "other_shifts_within_0.1_eV_of_zero_in_one_or_more": 1, "their_mean_span": "0.15 eV, or 17% of the shifts' mean size"}, "clean_face's_top_atoms'_binding_energies_in_r²SCAN_eV": ["Cu bonded to 9 Cu, 0.0 Å deep: 932.48", "Cu bonded to 12 Cu, 2.0 Å deep: 932.77"], "structure": {"about": "In Å, with z along the outward normal. The atoms with lines are numbered, and the rest of the species and the slab's nearest atoms follow.", "cell_ang": [[10.07, 0.0, 0.0], [-5.035, 8.721, 0.0], [0.0, 0.0, 21.0]], "atoms": ["Si1 0.00 0.00 0.00", "N2 -1.55 0.79 0.33", "Si3 -1.53 2.34 1.18", "Cu4 -1.57 1.00 -2.00", "Cu5 -4.12 0.97 -1.93", "Si -3.11 0.03 0.03", "H -2.75 -1.50 -0.33", "H -4.09 1.29 -0.34", "H -3.81 -0.28 1.31", "H -1.41 2.11 2.64", "H -0.36 3.13 0.71", "H -2.79 3.05 0.89", "H -0.45 -1.53 -0.36", "H 0.97 1.29 -0.34", "H 0.70 -0.35 1.26", "Cu -0.27 -1.27 -1.96", "Cu 0.97 0.96 -1.94", "Cu -2.88 -1.27 -1.95", "Cu -2.82 1.66 -4.03", "Cu -0.29 1.67 -4.02", "Cu -6.61 0.95 -2.04", "Cu -1.56 -0.51 -3.99", "Cu -5.36 3.15 -2.03", "Cu -2.83 3.18 -2.05", "Cu -0.32 3.18 -2.04", "Cu -5.32 1.67 -4.04", "Cu -4.07 -0.50 -4.02", "Cu -5.39 -1.25 -2.03", "Cu -6.61 5.29 -2.03", "Cu -7.86 3.14 -2.04", "Cu -4.07 5.29 -2.03", "Cu 0.93 5.29 -2.03", "Cu -7.83 -1.25 -2.03", "Cu -1.55 3.85 -4.06", "Cu -9.12 -0.50 -4.02", "Cu -4.08 3.85 -4.06", "Cu -6.59 -0.50 -4.06"]}, "run_times": ["the ground state of a slab in VASP, in PBEsol and then RPBE and then r²SCAN (77 atoms): 2,252 s on 16 vCPUs (Intel Xeon).", "a core hole of a slab in VASP, in PBEsol and then RPBE and then r²SCAN, 5 runs (77 atoms): 1,655 to 2,642 s each on 16 vCPUs (AMD EPYC, Intel Xeon)."]}